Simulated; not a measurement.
{"material": "amorphous SiO₂/largely crystalline HfO₂ with an oxide layer of 75% Ti and 25% Dy", "family": "dipole layers between amorphous silica and largely crystalline hafnia", "design": {"dopant": "Dy", "codopant": "Ti", "share": 75}, "added_cations_1e14_per_cm2": {"Dy": 1.81, "Ti": 5.44}, "method": "Learned potentials made this structure. NEP89 quenched the two films, and PET-MAD relaxed them, and then, with every mass set to 25 u, melted the middle of the stack at 5000 K, held it at 3200 K for 4.5 ps, cooled it to 1400 K in 9 ps and then to 100 K, and relaxed it. r²SCAN in our DFT code at 500 eV (PAW, Γ point, dipole correction) then relaxed it for up to 12 steps, towards 0.12 eV/Å. Atoms tagged 0 stayed where the potentials put them, and those tagged 2 moved as one body. The undoped stacks' and crystalline oxides' values were calculated beforehand in our DFT code, with the same PAW files. A threshold shift is the vacuum step of a blank, which is the same stack with a layer of HfO₂, less this stack's. The learned potential is poor for open 4f shells, so it melted Y in place of Dy, and only the DFT relaxation tells the two apart. There Dy is trivalent, with its 4f electrons held in the core, so their levels are left out of the gap.", "check_against_measurements": "This method missed its check: for six elements, differences between mean shifts were 0.32 V off, where 0.25 was allowed and predicting no change gives 0.44. That supports a large change's direction, and not its size. The other quantities are unchecked. Measured with Dy alone, in other stacks: about −0.25 V from a 1 nm cap, of which an unknown share reached the interface (Van Elshocht et al., Journal of Vacuum Science and Technology B 27, 209, 2009). Measured with Ti alone, in other stacks: about +0.25 V for 1 nm of its oxide (Maeng et al., Applied Physics Letters 96, 082905, 2010).", "limits": "There is no silicon channel, gate metal or fixed charge, and the layer was put at the interface by hand. The potentials have no explicit long-range electrostatics. PET-MAD's energies favour large dipoles more than r²SCAN's do, so it probably exaggerates differences between layers. The slab's free faces can set its gap. The melt's height is fixed by an assumed volume for each oxide, which the added thickness mostly repeats.", "note": "This is one small glass. Its step scatters from glass to glass by 0.6 to 1.2 V, depending on the layer, so only the mean of many is a prediction. A state's shares are as our DFT code divides it among the atoms, and another division would give other shares.", "caution": "Some of these results are doubtful; see the notes after them.", "zero_of_the_shifts": "The blank only adds HfO₂ to HfO₂, which should shift nothing, yet its vacuum step lies 0.26 ± 0.05 V from that of the stack with no layer, for an unknown cause. So the zero of these shifts is unsure by about that much, and those from the blank were mostly more negative than the measured ones. This layer's mean shift is negative from the blank and positive from the stack with no layer, so the calculation doesn't show which way it moves a threshold.", "threshold_shift_of_all_cells_V": {"mean": -0.011, "standard_error": 0.064, "cells": 127, "mean_from_the_stack_with_no_layer": 0.257}, "r2SCAN": {"vacuum_step_hafnia_less_silica_eV": -2.353, "slab_gap_eV": 3.266, "highest_filled_state_shares": {"Si": 0.02, "O": 0.95, "Hf": 0.0, "Ti": 0.01, "Dy": 0.01}, "lowest_empty_state_shares": {"Si": 0.0, "O": 0.2, "Hf": 0.04, "Ti": 0.76, "Dy": 0.0}, "threshold_shift_V": 0.659, "largest_force_left_eV_per_angstrom": 0.183, "dopants": {"Dy": {"effective_coordination_number": 4.89, "oxygen_bond_angstrom": 2.245, "share_of_its_oxygens_on_Si": 0.22, "share_of_its_oxygens_on_Hf": 0.67}, "Ti": {"effective_coordination_number": 4.19, "oxygen_bond_angstrom": 1.867, "share_of_its_oxygens_on_Si": 0.42, "share_of_its_oxygens_on_Hf": 0.54}}, "Si_O_Si_bridges": 43, "oxygens_on_one_Si": 11, "O_O_bonds": 0}, "structure_from_the_learned_potentials": {"cell_angstrom": [10.5, 10.5, 29.0], "elements": "Si O O O O O Si O O O O O Si Si O Si O O O Si O O O Si O Si Si Si O O Si Si O Si Si Si O O O Si Si O Si O O Si O O O O O Si O Si O O O O Si O Si O Si O O O O O O O O O O O O O O O Hf Hf O O O O O Hf Hf Hf Hf O O O O O O O Hf O Hf Hf O Hf O Hf Hf O O O O O Hf O O O O O O Hf O O O Hf O O Hf Hf O Hf O O Hf O Hf Hf O Hf O O O O O O Hf Hf O O O Ti O Ti Ti O Ti Ti Dy O O O O O Ti O O O O Dy O", "tags": "11011111001111111000010010000111011000100000100000101010101000101110011111122212122121211121221121222221222111211212211212111112221221221112221111111111111111111111111", "positions_angstrom": [[7.058, 1.955, 12.715], [0.983, 6.198, 12.793], [5.498, 1.942, 7.789], [5.176, 8.364, 12.17], [2.845, 1.475, 12.332], [3.635, 7.987, 9.937], [2.582, 6.89, 9.413], [1.657, 2.779, 14.481], [8.62, 5.064, 6.689], [3.021, 6.167, 7.995], [0.281, 0.143, 14.707], [7.493, 5.433, 11.971], [4.874, 8.782, 10.604], [4.354, 5.6, 14.505], [5.834, 8.892, 16.937], [10.165, 7.147, 12.599], [9.511, 6.862, 11.159], [2.45, 4.68, 5.786], [6.457, 4.384, 8.018], [3.416, 8.642, 6.25], [3.221, 0.674, 7.429], [8.189, 5.772, 9.275], [1.993, 8.897, 7.046], [6.089, 3.212, 6.967], [0.052, 8.699, 12.725], [8.752, 9.887, 7.311], [2.376, 6.126, 6.48], [6.188, 8.374, 7.801], [5.011, 3.895, 5.963], [3.834, 1.987, 9.92], [2.284, 5.484, 12.166], [4.184, 1.314, 11.364], [9.232, 0.253, 6.012], [8.623, 5.551, 10.816], [9.63, 2.664, 11.338], [0.744, 7.982, 7.573], [3.233, 3.182, 7.782], [9.786, 8.64, 7.484], [1.137, 7.584, 9.1], [7.53, 5.58, 7.805], [8.826, 3.444, 6.59], [0.48, 1.343, 7.629], [0.002, 1.269, 6.07], [3.533, 9.895, 5.22], [2.469, 5.841, 10.608], [3.462, 3.5, 6.182], [7.404, 2.807, 6.119], [4.726, 8.61, 7.183], [8.807, 0.345, 8.63], [3.287, 2.171, 5.276], [9.129, 6.699, 13.8], [3.953, 1.818, 8.331], [5.518, 1.898, 12.092], [2.821, 0.724, 5.823], [2.105, 3.896, 12.116], [9.991, 2.781, 5.662], [3.608, 5.853, 16.018], [9.069, 2.975, 8.132], [4.442, 8.794, 13.592], [6.768, 6.92, 7.383], [9.789, 1.638, 8.689], [0.836, 6.633, 6.642], [1.712, 2.54, 12.85], [7.237, 9.408, 7.137], [4.444, 10.315, 10.837], [10.38, 1.881, 10.137], [0.108, 2.306, 12.597], [3.229, 7.18, 5.569], [1.272, 0.677, 5.308], [9.599, 4.244, 11.001], [6.008, 5.564, 14.471], [6.048, 8.6, 9.449], [9.222, 3.662, 18.1], [3.859, 5.298, 20.118], [9.014, 1.815, 20.027], [10.098, 5.298, 23.731], [2.041, 5.304, 23.77], [7.609, 3.556, 21.962], [2.65, 1.69, 18.334], [0.893, 0.048, 23.351], [6.615, 3.627, 18.058], [10.135, 3.548, 21.774], [2.042, 8.797, 23.77], [8.526, 8.497, 16.166], [4.842, 5.31, 23.712], [10.297, 0.02, 19.578], [3.473, 8.802, 22.236], [10.386, 3.532, 19.734], [2.289, 5.455, 17.726], [1.397, 7.35, 18.139], [4.844, 1.809, 23.714], [9.157, 6.837, 18.01], [10.135, 7.05, 21.774], [4.884, 7.054, 21.754], [1.419, 10.43, 18.176], [8.862, 1.871, 16.304], [8.726, 5.306, 22.258], [7.357, 3.303, 13.622], [8.725, 1.806, 22.258], [0.893, 7.05, 23.353], [7.611, 7.058, 21.963], [6.134, 0.058, 23.346], [4.843, 8.807, 23.71], [9.749, 6.83, 15.833], [0.894, 3.549, 23.353], [2.355, 0.05, 21.952], [4.883, 3.553, 21.758], [3.553, 1.422, 16.23], [1.033, 1.898, 19.602], [9.066, 5.322, 20.151], [6.135, 3.557, 23.345], [3.232, 8.938, 16.561], [6.318, 8.833, 19.614], [7.283, 5.307, 23.775], [3.746, 1.861, 20.09], [2.357, 3.553, 21.956], [10.098, 8.806, 23.73], [7.768, 8.528, 18.066], [1.037, 8.849, 19.996], [2.045, 1.799, 23.77], [3.81, 7.036, 18.206], [6.135, 7.057, 23.342], [6.367, 5.226, 20.021], [2.889, 9.153, 13.397], [5.176, 6.92, 19.696], [7.759, 5.208, 18.537], [0.769, 7.92, 15.253], [3.474, 1.802, 22.238], [7.285, 1.809, 23.78], [7.607, 0.059, 21.964], [5.097, 3.574, 19.577], [7.282, 8.809, 23.776], [3.473, 5.305, 22.238], [5.234, 10.499, 19.767], [2.354, 7.053, 21.951], [8.725, 8.808, 22.257], [9.031, 8.632, 19.955], [8.728, 10.44, 18.215], [4.16, 3.899, 14.669], [4.882, 0.056, 21.757], [10.102, 1.799, 23.727], [10.133, 0.046, 21.771], [10.47, 7.075, 19.647], [7.831, 1.905, 18.064], [6.56, 6.765, 18.049], [4.62, 7.492, 14.602], [0.717, 5.448, 16.455], [4.444, 7.69, 16.51], [6.291, 1.655, 19.563], [7.58, 5.098, 13.826], [1.158, 9.235, 14.101], [3.731, 3.622, 18.048], [3.041, 3.034, 15.716], [2.435, 8.864, 18.592], [10.224, 3.457, 15.887], [4.025, 0.088, 18.211], [8.664, 5.028, 15.53], [1.611, 3.137, 17.102], [7.468, 0.674, 13.559], [5.069, 10.005, 14.525], [4.976, 0.024, 16.303], [6.438, 0.9, 16.809], [3.701, 8.803, 20.093], [1.067, 5.142, 19.381], [8.121, 2.115, 11.464], [8.659, 0.048, 15.171], [3.549, 5.832, 13.098]]}, "structure_after_r2SCAN": {"cell_angstrom": [10.5, 10.5, 29.0], "elements": "Si O O O O O Si O O O O O Si Si O Si O O O Si O O O Si O Si Si Si O O Si Si O Si Si Si O O O Si Si O Si O O Si O O O O O Si O Si O O O O Si O Si O Si O O O O O O O O O O O O O O O Hf Hf O O O O O Hf Hf Hf Hf O O O O O O O Hf O Hf Hf O Hf O Hf Hf O O O O O Hf O O O O O O Hf O O O Hf O O Hf Hf O Hf O O Hf O Hf Hf O Hf O O O O O O Hf Hf O O O Ti O Ti Ti O Ti Ti Dy O O O O O Ti O O O O Dy O", "tags": "11011111001111111000010010000111011000100000100000101010101000101110011111122212122121211121221121222221222111211212211212111112221221221112221111111111111111111111111", "positions_angstrom": [[7.124, 1.712, 12.627], [1.234, 6.23, 12.652], [5.498, 1.942, 7.789], [5.18, 7.951, 11.972], [2.889, 1.378, 12.295], [3.562, 8.033, 9.849], [2.56, 6.88, 9.373], [1.842, 2.742, 14.371], [8.62, 5.064, 6.689], [3.021, 6.167, 7.995], [0.577, -0.08, 14.599], [7.491, 5.25, 11.995], [4.87, 8.661, 10.537], [4.448, 5.037, 14.22], [5.892, 8.429, 16.619], [10.239, 6.876, 12.582], [9.531, 6.702, 11.166], [2.45, 4.68, 5.786], [6.457, 4.384, 8.018], [3.416, 8.642, 6.25], [3.221, 0.674, 7.429], [8.169, 5.71, 9.299], [1.993, 8.897, 7.046], [6.089, 3.212, 6.967], [-0.224, 8.447, 12.984], [8.752, 9.887, 7.311], [2.376, 6.126, 6.48], [6.188, 8.374, 7.801], [5.011, 3.895, 5.963], [3.876, 1.841, 9.923], [2.336, 5.256, 11.965], [4.243, 1.192, 11.364], [9.232, 0.253, 6.012], [8.605, 5.411, 10.819], [9.661, 2.54, 11.344], [0.744, 7.982, 7.573], [3.233, 3.182, 7.782], [9.786, 8.64, 7.484], [1.101, 7.556, 9.104], [7.53, 5.58, 7.805], [8.826, 3.444, 6.59], [0.48, 1.343, 7.629], [0.002, 1.269, 6.07], [3.533, 9.895, 5.22], [2.552, 5.723, 10.464], [3.462, 3.5, 6.182], [7.404, 2.807, 6.119], [4.726, 8.61, 7.183], [8.807, 0.345, 8.63], [3.287, 2.171, 5.276], [9.389, 6.037, 13.726], [3.953, 1.818, 8.331], [5.584, 1.792, 12.056], [2.821, 0.724, 5.823], [1.851, 3.733, 11.873], [9.991, 2.781, 5.662], [3.534, 5.076, 15.63], [9.069, 2.975, 8.132], [4.401, 8.337, 13.354], [6.768, 6.92, 7.383], [9.789, 1.638, 8.689], [0.836, 6.633, 6.642], [1.727, 2.414, 12.776], [7.237, 9.408, 7.137], [4.54, 10.166, 10.982], [10.443, 1.826, 10.13], [0.086, 2.139, 12.66], [3.229, 7.18, 5.569], [1.272, 0.677, 5.308], [9.594, 4.121, 11.03], [6.068, 5.26, 14.465], [6.063, 8.548, 9.43], [9.353, 3.069, 17.704], [3.93, 4.718, 19.696], [9.093, 1.289, 19.645], [10.184, 4.744, 23.318], [2.127, 4.75, 23.358], [7.695, 3.001, 21.55], [2.664, 1.164, 17.974], [0.979, -0.506, 22.938], [6.736, 3.067, 17.625], [10.222, 2.993, 21.361], [2.128, 8.243, 23.358], [8.577, 8.043, 15.827], [4.929, 4.756, 23.299], [10.365, -0.495, 19.212], [3.56, 8.248, 21.823], [10.496, 2.992, 19.331], [2.393, 4.878, 17.483], [1.586, 6.785, 17.873], [4.93, 1.255, 23.301], [9.297, 6.439, 17.718], [10.221, 6.495, 21.362], [4.97, 6.5, 21.341], [1.467, 9.925, 17.781], [8.968, 1.325, 15.905], [8.812, 4.751, 21.846], [7.506, 3.005, 13.604], [8.812, 1.251, 21.845], [0.98, 6.496, 22.94], [7.697, 6.503, 21.55], [6.22, -0.496, 22.933], [4.929, 8.253, 23.297], [9.925, 6.417, 15.7], [0.981, 2.995, 22.94], [2.441, -0.504, 21.54], [4.969, 2.999, 21.345], [3.579, 0.998, 15.874], [1.114, 1.317, 19.322], [9.127, 4.757, 19.701], [6.222, 3.002, 22.933], [3.315, 8.364, 16.306], [6.383, 8.299, 19.258], [7.369, 4.753, 23.362], [3.822, 1.338, 19.681], [2.444, 2.999, 21.543], [10.184, 8.252, 23.317], [7.856, 8.046, 17.729], [1.101, 8.353, 19.619], [2.131, 1.245, 23.357], [4.02, 6.33, 17.771], [6.222, 6.503, 22.93], [6.466, 4.661, 19.521], [2.869, 8.755, 13.115], [5.33, 6.326, 19.288], [7.911, 4.666, 17.944], [0.886, 7.659, 15.273], [3.561, 1.248, 21.826], [7.372, 1.255, 23.368], [7.694, -0.495, 21.551], [5.245, 3.009, 19.149], [7.369, 8.254, 23.363], [3.56, 4.75, 21.825], [5.314, 9.975, 19.36], [2.441, 6.498, 21.538], [8.812, 8.254, 21.844], [9.103, 8.139, 19.633], [8.812, 9.925, 17.85], [4.52, 3.306, 14.305], [4.968, -0.499, 21.344], [10.189, 1.245, 23.314], [10.22, -0.508, 21.358], [10.59, 6.544, 19.312], [7.944, 1.371, 17.649], [6.707, 6.278, 17.646], [4.467, 6.99, 14.318], [0.772, 4.973, 16.22], [4.599, 7.178, 16.205], [6.379, 1.122, 19.189], [7.658, 4.784, 13.816], [1.27, 8.914, 14.058], [3.926, 3.074, 17.56], [3.391, 2.754, 15.535], [2.5, 8.383, 18.222], [10.351, 2.972, 15.606], [4.073, -0.406, 17.83], [8.573, 4.693, 15.673], [1.637, 2.715, 16.998], [7.521, 0.361, 13.355], [5.088, 9.514, 14.247], [5.003, -0.413, 15.995], [6.466, 0.435, 16.474], [3.766, 8.264, 19.661], [1.155, 4.639, 19.13], [8.165, 1.952, 11.381], [8.882, -0.488, 14.722], [3.716, 5.223, 12.786]]}, "notes_on_the_results": {"known_limit": "Where our DFT code holds a lanthanide's 4f shell in the core, it uses pslibrary's PAW files with an added f projector. That projector was set by agreement with VASP, so a repeat in VASP isn't wholly independent. "}, "run_times": ["melt and quench of 2 cells with the learned potential PET-MAD, 64 runs (167 atoms): 2,048 to 5,146 s each on 4 vCPUs (AMD EPYC, Intel Xeon).", "r²SCAN relaxation in our DFT code, 127 runs (167 atoms): 100 to 1,174 s each on 16 vCPUs (AMD EPYC, Intel Xeon).", "HSE06 single point in our DFT code, 4 runs (167 atoms): 507 to 1,115 s each on 16 vCPUs (AMD EPYC, Intel Xeon)."]}